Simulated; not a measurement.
{"formula": "La5Ge2Te2", "space_group": "Cmce", "property": "Bader charges", "method": {"name": "r²SCAN+rVV10, with Bader's analysis of the density", "program": "our DFT code", "known_error": "In our tests on over 100 crystals, our DFT code's and VASP's mean charges of an element differed by 0.01 e in the median, and by about 0.3 e at most, in perchlorates, where our DFT code's match a calculation with all the electrons."}, "notes": ["Sites are numbered by element in the order of the structure's list, and are given only where an element's atoms differ by 0.05 e or more.", "A Bader charge is not an oxidation state: in a salt it's usually smaller, and in an alloy it also counts how the atoms share the space.", "Our own script averages the atoms' charges, and gives any maximum of the density on a bond between two like atoms of a non-metal or metalloid to those atoms.", "Electrons between the atoms, as in an electride, count as an atom's unless the density has a maximum there.", "The values leave out spin–orbit coupling."], "structure": {"cell": {"a": 16.033, "b": 8.297, "c": 8.374}, "sites": [["La", "4a", 0, 0, 0], ["La", "16g", 0.1263, 0.1624, 0.339], ["Ge", "8f", 0, 0.1437, 0.6421], ["Te", "8d", 0.2028, 0, 0]], "relaxed_in": "r²SCAN+rVV10", "starting_structure": "a calculated one from the Alexandria database"}, "values": {"mean_charges_e": {"La": 1.31, "Ge": -1.81, "Te": -1.45}, "charges_of_unlike_sites_e": {"La1": 1.16, "La2": 1.34}, "mean_basin_volumes_Å3": {"La": 25.5, "Ge": 32.6, "Te": 42.8}}, "ground_state": {"method": "r²SCAN+rVV10", "program": "our DFT code", "energy_above_hull_meV_per_atom": 58, "magnetic_order": "none"}, "run_times": {"this_property": ["Our DFT code, r²SCAN+rVV10 single point with Bader charges (18 atoms, 180 k-points): 22 s on 16 vCPUs (AMD EPYC)."]}}